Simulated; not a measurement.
{"step": "C2H4* → CH2CH* + H*", "face": "TiSi(210)", "about": "Part of a network of reactions for the thermal atomic layer deposition of TiSi on itself. The slab was cut from the crystal at rev-vdW-DF2's lattice (a = 6.520, b = 3.632, c = 4.994 Å), and is 8.2 Å thick, with its lowest 56% of atoms held and Si outermost. In rev-vdW-DF2 it had the lowest surface energy of 38 endings of 9 low-index faces that aren't polar, each in its smallest cell, at chemical potentials midway between those of the film's equilibria with its two neighbouring solids. In rev-vdW-DF2's tests of this slab with Cl, CO and an adatom, a finer k-mesh than the energies' moved an energy of adsorption by up to 0.005 eV (0.3%), a wider cell (where the site was the same) by 0.006 eV (0.4%), and more held layers by 0.03 eV (1.6%), where the percentages are of those energies' mean size.", "method": "Plane-wave PAW DFT in our DFT code. rev-vdW-DF2 made the structures and vibrations, from starts that learned potentials proposed, and r²SCAN+rVV10, optB88-vdW and RPBE are single points on those structures. optB88-vdW is close kin to rev-vdW-DF2, so their agreement shows little, and RPBE has no dispersion, so it binds large fragments too weakly. A star marks what is adsorbed. Each fragment is alone in its cell on a clean face, where a film that grows is crowded and rough. Energies are electronic, with no zero-point energy unless they say so. The slab is Ti32Si32, with its lowest 36 atoms held, in a cell of 0.97 nm² by 25 Å, with a dipole correction. Its k-mesh is 2×2 shifted for structures and 3×3 shifted for energies, which are extrapolated from a Gaussian smearing of 0.2 eV. Each energy had a search for lower electronic states. rev-vdW-DF2's also tested for a magnet, and the other methods have spin only where it found one. Wavenumbers are with the slab held still, so by the reduced mass the stretch of a bond to one of its atoms is too low, by up to about half where that atom is much the lighter. Reactants and products are each at their lowest found, and apart, from runs that aren't among those timed here. Free molecules and solids were relaxed in rev-vdW-DF2 too, in cells and meshes of their own, and each method has one cutoff for them and the slab. Atoms count as bonded within 1.22 times the sum of their covalent radii plus 0.1 Å, and hollows of different stacking aren't told apart.", "search": "The learned potential PET-MAD began 18 scans and 40 guesses with the bonds half made, and refined the lowest, which it also tried at 24 other places. Another learned potential climbed from 32 copies of the lowest tops. DFT tried 2 of the lowest paths, and a lower one may exist. Moves between sites and conformers are taken to be faster than the step. One calculator jumped between all these structures, which is the likely cause of any warning on its trajectory's energy.", "known_errors": ["Against 15 barriers of small molecules on Ru, Rh, Ir and NiAl, derived from measurements (three are those of functionals that match molecular beams, one of them RPBE), the mean absolute error was 0.41 eV (46% of the mean size) in rev-vdW-DF2, 0.50 (55%) in r²SCAN+rVV10, 0.35 (39%) in optB88-vdW and 0.16 (18%) in RPBE. On average rev-vdW-DF2 put the 7 from the gas 0.56 eV (77%) too low, the 5 splittings on the surface 0.29 eV (31%) too low and the 3 recombinations 0.28 eV (22%) too high. In rev-vdW-DF2, 29 differences between them of over 0.2 eV (0.87 on average) were 58% off, and 86% had the right sign. So rev-vdW-DF2 missed our pass mark (0.2 eV and 25%, with differences under 50% off and 85% right in sign). RPBE met it. Trends between faces are barely tested. No measured case had a halogen, a precursor or a large ligand, or was on Mo or a silicide.", "A random 162 steps were searched again on PET-MAD alone, about three times as hard and from another seed. In rev-vdW-DF2 its top was over 0.1 eV lower (about 14% of a typical barrier) in 24, and that much higher in 11. Only 10 of the lower ones were converged saddles that lead to the products, and those were at most 0.5 eV lower.", "As a test of the program alone, VASP made r²SCAN+rVV10 single points on the same structures for 1099 steps of smaller fragments without spin. Its barriers differed from our DFT code's by a mean 0.004 eV (0.6% of their mean size), and by at most 0.03."], "outcome": "The top is a saddle that was converged on DFT's forces, with a negative curvature along its mode. DFT relaxations from its two sides gave the structures before and after it. Those could stop at 0.05 eV/Å, so either may be a shelf and no true minimum.", "top_above_the_reactants_eV": {"rev-vdW-DF2": 0.81, "r²SCAN+rVV10": 0.86, "optB88-vdW": 0.84, "RPBE": 0.83, "range": "0.05 eV, 6% of their mean size (0.05 eV without RPBE)"}, "top_above_the_free_molecule_eV": {"rev-vdW-DF2": 0.03, "r²SCAN+rVV10": 0.01, "optB88-vdW": 0.12, "RPBE": 0.83, "range": "0.82 eV, 331% of their mean size (0.11 eV without RPBE)", "signs": "too near zero to tell"}, "reaction_energy_eV": {"rev-vdW-DF2": -0.16, "r²SCAN+rVV10": -0.15, "optB88-vdW": -0.14, "RPBE": -0.02, "range": "0.14 eV, 119% of their mean size (0.02 eV without RPBE)", "signs": "too near zero to tell"}, "rates": {"about": "By transition-state theory, at kT/h over the highest in free energy of the top and the two sides, with no tunnelling, diffusion or count of equivalent paths. Where two fragments meet, a constant is per site, and is to be multiplied by both coverages. The adsorbate's atoms vibrate harmonically on a rigid slab, with imaginary modes and those under 50 cm⁻¹ raised to that, which understates the entropy of what is loosely bound.", "°C": [200, 300, 400], "forward": {"rev-vdW-DF2_zero_point_change_to_the_top_eV": -0.1, "rev-vdW-DF2_prefactor_over_the_top_at_300_°C_per_s": "5.6e+12", "log10_rate_constant_per_s": {"rev-vdW-DF2": [5.2, 6.6, 7.5], "r²SCAN+rVV10": [4.6, 6.1, 7.1], "optB88-vdW": [4.9, 6.3, 7.3], "RPBE": [5.0, 6.4, 7.3], "range": [0.6, 0.5, 0.4], "range_without_RPBE": [0.6, 0.5, 0.4]}}, "backward": {"rev-vdW-DF2_zero_point_change_to_the_top_eV": 0.01, "rev-vdW-DF2_prefactor_over_the_top_at_300_°C_per_s": "1.1e+13", "log10_rate_constant_per_s": {"rev-vdW-DF2": [2.6, 4.5, 5.8], "r²SCAN+rVV10": [2.2, 4.1, 5.5], "optB88-vdW": [2.6, 4.4, 5.7], "RPBE": [3.9, 5.5, 6.7], "range": [1.7, 1.4, 1.2], "range_without_RPBE": [0.4, 0.4, 0.3]}}, "from_the_gas": {"about": "Of an ideal gas that is trapped at every collision, and then either leaves or takes this step, on 15 sites a nm².", "collisions_per_site_and_s_at_10_Pa": [15000.0, 14000.0, 13000.0], "log10_chance_per_collision": {"rev-vdW-DF2": [-3.4, -3.5, -3.4], "r²SCAN+rVV10": [-3.2, -3.3, -3.3], "optB88-vdW": [-4.3, -4.2, -4.1], "RPBE": [-11.9, -10.4, -9.4], "range": [8.7, 7.1, 6.1], "range_without_RPBE": [1.1, 0.9, 0.8]}}}, "in_rev-vdW-DF2": {"apart": {"C2H4*": "C to 1 Si and 2 Ti; H to 1 Ti; C to 1 Ti", "CH2CH*": "C to 1 Si and 2 Ti; H to 1 Ti; C to 1 Ti", "H*": "H to 1 Si and 2 Ti"}, "along_the_path": {"before": {"eV_against_the_top_on_the_structures_mesh": -0.67, "parting_C4–H6_Å": 1.11, "bonded": "C to 1 Ti; C to 1 Si and 1 Ti"}, "top": {"eV_against_the_top_on_the_structures_mesh": 0.0, "parting_C4–H6_Å": 1.48, "bonded": "C to 1 Ti; C to 1 Si and 1 Ti; H to 2 Ti"}, "after": {"eV_against_the_top_on_the_structures_mesh": -0.39, "parting_C4–H6_Å": 2.34, "bonded": "C to 1 Ti; C to 1 Si and 1 Ti; H to 1 Si and 2 Ti"}}, "at_the_top": {"bonds_to_the_slab_Å": {"C1–Ti(s)": [2.26], "C4–Si(s)": [1.92], "C4–Ti(s)": [2.35], "H6–Ti(s)": [1.86, 2.05]}, "own_bonds_Å": {"C1–H2": 1.09, "C1–H3": 1.09, "C1–C4": 1.43, "C4–H5": 1.1}, "bader_charge_e": -1.17, "bader_charges_e": {"C1": -0.24, "H2": 0.03, "H3": 0.02, "C4": -0.79, "H5": 0.06, "H6": -0.25}, "work_function_eV": {"clean": 4.59, "with_it": 4.35}, "d_band_centre_of_the_bonded_atoms_when_clean_eV": 1.05, "largest_move_of_a_slab_atom_Å": 0.21, "wavenumbers_cm-1": "791i 108 229 302 389 527 594 777 832 938 1110 1136 1181 1404 1471 2965 3008 3090", "structure_Å": "C1 0.00 0.00 1.85; H2 -0.23 1.07 1.92; H3 0.74 -0.36 2.57; C4 -1.04 -0.89 1.41; H5 -1.33 -1.75 2.02; H6 -0.33 -1.86 0.54; Ti(s) 0.48 -0.42 -0.32; Si(s) -2.33 -0.36 0.09; Ti(s) -1.53 -2.80 -0.84"}}, "notes": ["No barrier was sought between the gas and its adsorbed state."], "run_times": ["a search for a fragment's poses with the learned potential PET-MAD (70 atoms): 132 s on 16 vCPUs (AMD EPYC).", "a search for a step's saddles with the learned potential PET-MAD (70 atoms): 1,373 s on 16 vCPUs (AMD EPYC).", "rev-vdW-DF2 search for a saddle and its ends in our DFT code, with the learned potential PET-MAD choosing the steps (70 atoms): 920 s on 16 vCPUs (Intel Xeon).", "rev-vdW-DF2 relaxation of a slab in our DFT code (64 atoms): 52 s on 16 vCPUs (Intel Xeon).", "rev-vdW-DF2 single point on a slab in our DFT code, with a search for lower electronic states, 3 runs (64 to 70 atoms): 60 to 359 s each on 16 vCPUs (AMD EPYC, Intel Xeon).", "r²SCAN+rVV10 single point on a slab in our DFT code, with a search for lower electronic states, 2 runs (64 to 70 atoms): 334 to 346 s each on 16 vCPUs (Intel Xeon).", "optB88-vdW single point on a slab in our DFT code, with a search for lower electronic states, 2 runs (64 to 70 atoms): 72 to 125 s each on 16 vCPUs (Intel Xeon).", "RPBE single point on a slab in our DFT code, with a search for lower electronic states, 2 runs (64 to 70 atoms): 23 to 32 s each on 16 vCPUs (AMD EPYC, Intel Xeon).", "searches for saddles and their ends with a learned potential, and not DFT (70 atoms): 18 s on one shared H100.", "rev-vdW-DF2 force constants of an adsorbate by finite differences in our DFT code (70 atoms): 503 s on 16 vCPUs (Intel Xeon)."]}